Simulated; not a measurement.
{"material": "amorphous SiO₂/largely crystalline HfO₂ with an oxide layer of 50% La and 50% Ra", "family": "dipole layers between amorphous silica and largely crystalline hafnia", "design": {"dopant": "La", "codopant": "Ra", "share": 50}, "added_cations_1e14_per_cm2": {"La": 3.63, "Ra": 3.63}, "method": "Learned potentials made this structure. NEP89 quenched the two films, and PET-MAD relaxed them, and then, with every mass set to 25 u, melted the middle of the stack at 5000 K, held it at 3200 K for 4.5 ps, cooled it to 1400 K in 9 ps and then to 100 K, and relaxed it. r²SCAN at 500 eV (PAW, Γ point, dipole correction) then relaxed it for up to 12 steps, towards 0.12 eV/Å. Atoms tagged 0 stayed where the potentials put them, and those tagged 2 moved as one body. The undoped stacks' and crystalline oxides' values were calculated beforehand in the DFT code, with the same PAW files. A threshold shift is the vacuum step of a blank, which is the same stack with a layer of HfO₂, less this stack's.", "check_against_measurements": "This method missed its check: for six elements, differences between mean shifts were 0.32 V off, where 0.25 was allowed and predicting no change gives 0.44. That supports a large change's direction, and not its size. The other quantities are unchecked. No measured shift was compared for Ra.", "limits": "There is no silicon channel, gate metal or fixed charge, and the layer was put at the interface by hand. The potentials have no explicit long-range electrostatics. PET-MAD's energies favour large dipoles more than r²SCAN's do, so it probably exaggerates differences between layers. The slab's free faces can set its gap. The melt's height is fixed by an assumed volume for each oxide, which the added thickness mostly repeats.", "note": "This is one small glass. Its step scatters from glass to glass by 0.6 to 1.2 V, depending on the layer, so only the mean of many is a prediction. A state's shares are as the DFT code divides it among the atoms, and another division would give other shares.", "zero_of_the_shifts": "The blank only adds HfO₂ to HfO₂, which should shift nothing, yet its vacuum step lies 0.26 ± 0.05 V from that of the stack with no layer, for an unknown cause. So the zero of these shifts is unsure by about that much, and those from the blank were mostly more negative than the measured ones.", "threshold_shift_of_all_cells_V": {"mean": -1.103, "standard_error": 0.084, "cells": 127, "mean_from_the_stack_with_no_layer": -0.842}, "r2SCAN": {"vacuum_step_hafnia_less_silica_eV": -0.499, "slab_gap_eV": 3.952, "highest_filled_state_shares": {"Si": 0.0, "O": 0.94, "Hf": 0.05, "La": 0.0, "Ra": 0.01}, "lowest_empty_state_shares": {"Si": 0.0, "O": 0.42, "Hf": 0.56, "La": 0.01, "Ra": 0.01}, "threshold_shift_V": -1.643, "largest_force_left_eV_per_angstrom": 0.093, "dopants": {"La": {"effective_coordination_number": 5.5, "oxygen_bond_angstrom": 2.425, "share_of_its_oxygens_on_Si": 0.6, "share_of_its_oxygens_on_Hf": 0.33}, "Ra": {"effective_coordination_number": 6.64, "oxygen_bond_angstrom": 2.825, "share_of_its_oxygens_on_Si": 0.41, "share_of_its_oxygens_on_Hf": 0.74}}, "Si_O_Si_bridges": 41, "oxygens_on_one_Si": 14, "O_O_bonds": 0}, "structure_from_the_learned_potentials": {"cell_angstrom": [10.5, 10.5, 30.0], "elements": "Si Si O O O Si O Si Si O O Si O O Si O O O O O O Si O O Si Si Si Si O O O Si O O O O Si O Si O O O O O Si O O O Si O O Si O Si O O Si O O O Si O Si O O O O O Si O Si O Hf O Hf O O O O O O O O O Hf Hf Hf Hf O O O O O O O Hf Hf Hf O O O O O Hf Hf O O O O Hf O Hf O O O Hf O Hf Hf O Hf O O Hf O O O O Hf Hf Hf O Hf O O O O O Hf O Hf O O O O La O O Ra O Ra O La O O O La O O Ra La Ra", "tags": "110100111011100001001011010000100110001000000011011111000101111100111011111111111121212121222112112221222221222212122122121212212121112121111222111111111111111111", "positions_angstrom": [[1.143, 7.76, 17.062], [5.787, 7.592, 9.543], [6.332, 1.3, 5.257], [2.381, 6.75, 16.833], [5.314, 8.679, 8.465], [4.929, 1.329, 6.111], [6.84, 3.84, 16.518], [7.629, 3.92, 10.578], [9.07, 1.274, 11.721], [9.841, 3.925, 6.984], [2.521, 1.686, 10.42], [9.691, 2.104, 14.731], [7.928, 5.322, 11.396], [1.359, 10.039, 5.504], [8.41, 9.022, 7.452], [3.289, 8.158, 5.684], [5.456, 6.79, 6.481], [2.32, 5.367, 10.094], [3.045, 9.826, 7.697], [9.927, 9.384, 7.022], [4.534, 6.654, 10.052], [8.284, 3.799, 7.446], [0.988, 3.518, 11.508], [8.984, 7.905, 11.319], [10.483, 0.13, 6.149], [9.183, 6.335, 11.742], [7.74, 1.018, 6.032], [6.879, 6.454, 7.175], [4.402, 2.863, 6.191], [0.426, 1.409, 7.019], [10.496, 1.147, 10.944], [3.821, 6.833, 6.463], [3.861, 0.31, 5.421], [6.35, 3.363, 13.43], [8.363, 2.643, 11.273], [8.003, 7.577, 6.846], [0.567, 2.962, 7.411], [3.082, 6.84, 7.942], [1.04, 2.298, 10.431], [7.867, 2.301, 7.018], [8.279, 9.181, 9.044], [9.19, 0.723, 5.278], [6.716, 6.516, 8.794], [3.444, 5.372, 5.837], [4.472, 10.071, 8.47], [1.948, 3.514, 6.836], [2.979, 7.328, 14.33], [4.383, 10.472, 10.015], [2.856, 9.693, 6.067], [9.433, 6.265, 13.324], [4.723, 1.767, 11.973], [3.469, 5.797, 9.096], [6.507, 8.337, 10.789], [3.168, 10.165, 17.113], [8.104, 3.951, 9.038], [0.556, 2.949, 9.029], [3.469, 4.04, 6.786], [8.211, 10.423, 11.389], [7.447, 10.14, 6.814], [9.603, 3.719, 14.76], [5.308, 3.292, 12.175], [9.395, 1.317, 13.315], [1.223, 5.098, 11.247], [10.353, 5.793, 10.764], [3.98, 4.497, 8.292], [5.157, 0.792, 7.645], [1.723, 5.826, 12.57], [4.085, 4.251, 12.588], [3.637, 0.777, 11.227], [7.414, 4.981, 6.75], [8.022, 8.999, 10.631], [6.034, 3.723, 10.762], [7.57, 8.892, 20.527], [0.299, 7.254, 18.32], [7.994, 4.754, 20.829], [4.599, 5.211, 16.844], [2.26, 3.492, 18.55], [7.446, 8.603, 18.699], [7.703, 1.452, 18.521], [2.72, 0.095, 20.839], [6.572, 5.998, 20.118], [9.275, 7.89, 21.124], [2.419, 9.513, 24.734], [5.631, 8.086, 21.11], [2.417, 2.829, 23.208], [3.004, 5.288, 18.097], [5.917, 8.078, 23.214], [8.35, 2.894, 17.401], [4.167, 6.674, 22.728], [6.384, 3.073, 21.074], [9.419, 9.509, 24.739], [7.667, 9.196, 22.921], [2.417, 1.453, 24.681], [9.002, 0.017, 20.642], [7.747, 4.157, 18.918], [4.169, 0.164, 24.306], [1.249, 2.537, 17.063], [0.696, 3.759, 19.976], [2.418, 6.703, 24.684], [0.668, 9.196, 22.918], [0.67, 6.675, 22.727], [0.658, 1.594, 15.275], [0.667, 3.946, 22.916], [5.918, 2.83, 23.209], [7.669, 0.162, 24.307], [2.415, 4.261, 24.735], [7.666, 6.676, 22.728], [2.617, 7.834, 21.087], [4.166, 1.425, 22.725], [7.668, 5.413, 24.307], [0.67, 1.424, 22.723], [9.418, 2.829, 23.208], [9.855, 5.363, 20.451], [5.919, 4.258, 24.738], [6.2, 0.056, 20.568], [4.167, 5.413, 24.309], [7.669, 1.425, 22.724], [7.621, 1.487, 20.541], [0.668, 5.412, 24.306], [9.418, 6.7, 24.681], [0.713, 0.43, 20.673], [4.168, 3.947, 22.92], [0.607, 1.593, 19.075], [9.418, 8.079, 23.212], [10.186, 3.618, 17.811], [4.171, 9.199, 22.917], [9.418, 1.449, 24.677], [2.148, 4.023, 16.071], [2.419, 8.079, 23.211], [3.96, 9.174, 20.317], [0.669, 0.164, 24.304], [2.834, 1.251, 17.096], [6.305, 5.311, 17.977], [9.271, 2.912, 21.013], [5.917, 9.507, 24.743], [4.101, 7.209, 19.04], [9.418, 4.259, 24.736], [2.046, 2.867, 21.113], [4.605, 6.228, 20.639], [1.866, 5.558, 19.873], [0.598, 7.226, 20.363], [5.919, 1.447, 24.676], [7.668, 3.947, 22.918], [5.915, 6.698, 24.684], [1.735, 9.31, 17.122], [1.007, 5.656, 14.737], [8.66, 1.541, 15.872], [0.688, 9.194, 19.855], [9.164, 9.712, 17.452], [4.568, 4.67, 19.349], [4.504, 2.667, 15.282], [3.973, 9.811, 15.777], [4.749, 7.532, 15.896], [3.04, 10.252, 12.266], [0.213, 7.698, 15.738], [5.78, 6.637, 14.034], [4.068, 6.554, 12.55], [4.024, 9.884, 18.454], [6.955, 6.565, 16.657], [1.358, 9.567, 13.902], [7.51, 5.243, 14.519], [4.19, 2.076, 19.8]]}, "structure_after_r2SCAN": {"cell_angstrom": [10.5, 10.5, 30.0], "elements": "Si Si O O O Si O Si Si O O Si O O Si O O O O O O Si O O Si Si Si Si O O O Si O O O O Si O Si O O O O O Si O O O Si O O Si O Si O O Si O O O Si O Si O O O O O Si O Si O Hf O Hf O O O O O O O O O Hf Hf Hf Hf O O O O O O O Hf Hf Hf O O O O O Hf Hf O O O O Hf O Hf O O O Hf O Hf Hf O Hf O O Hf O O O O Hf Hf Hf O Hf O O O O O Hf O Hf O O O O La O O Ra O Ra O La O O O La O O Ra La Ra", "tags": "110100111011100001001011010000100110001000000011011111000101111100111011111111111121212121222112112221222221222212122122121212212121112121111222111111111111111111", "positions_angstrom": [[0.849, 7.669, 17.094], [5.749, 7.563, 9.541], [6.332, 1.3, 5.257], [2.068, 6.638, 16.886], [5.314, 8.679, 8.465], [4.929, 1.329, 6.111], [6.464, 3.616, 16.536], [7.518, 3.876, 10.544], [8.951, 1.257, 11.721], [9.841, 3.925, 6.984], [2.391, 1.519, 10.377], [9.434, 2.007, 14.765], [7.73, 5.304, 11.327], [1.359, 10.039, 5.504], [8.41, 9.022, 7.452], [3.289, 8.158, 5.684], [5.456, 6.79, 6.481], [2.17, 5.434, 10.012], [3.045, 9.826, 7.697], [9.927, 9.384, 7.022], [4.496, 6.63, 10.044], [8.284, 3.799, 7.446], [1.011, 3.476, 11.489], [8.9, 7.828, 11.301], [10.483, 0.13, 6.149], [9.024, 6.244, 11.728], [7.74, 1.018, 6.032], [6.879, 6.454, 7.175], [4.402, 2.863, 6.191], [0.426, 1.409, 7.019], [10.379, 1.15, 10.948], [3.821, 6.833, 6.463], [3.861, 0.31, 5.421], [6.06, 3.439, 13.374], [8.272, 2.639, 11.278], [8.003, 7.577, 6.846], [0.567, 2.962, 7.411], [3.082, 6.84, 7.942], [0.971, 2.245, 10.43], [7.867, 2.301, 7.018], [8.279, 9.181, 9.044], [9.19, 0.723, 5.278], [6.716, 6.516, 8.794], [3.444, 5.372, 5.837], [4.472, 10.071, 8.47], [1.948, 3.514, 6.836], [2.712, 7.216, 14.398], [4.391, 10.491, 10.006], [2.856, 9.693, 6.067], [9.211, 6.134, 13.315], [4.463, 1.812, 12.008], [3.417, 5.783, 9.107], [6.453, 8.322, 10.78], [2.901, 10.063, 17.138], [8.104, 3.951, 9.038], [0.556, 2.949, 9.029], [3.469, 4.04, 6.786], [8.119, 10.394, 11.362], [7.447, 10.14, 6.814], [9.28, 3.614, 14.835], [5.108, 3.339, 12.057], [9.193, 1.257, 13.319], [1.133, 5.068, 11.212], [10.197, 5.657, 10.77], [3.98, 4.497, 8.292], [5.157, 0.792, 7.645], [1.563, 5.823, 12.541], [3.947, 4.427, 12.223], [3.544, 0.696, 11.222], [7.414, 4.981, 6.75], [7.974, 8.961, 10.626], [5.939, 3.569, 10.648], [7.243, 8.537, 20.533], [-0.048, 7.107, 18.301], [7.6, 4.469, 20.843], [4.243, 5.028, 16.791], [1.889, 3.23, 18.616], [7.152, 8.308, 18.715], [7.332, 1.25, 18.532], [2.407, -0.2, 20.817], [6.164, 5.694, 20.168], [8.945, 7.571, 21.143], [2.084, 9.178, 24.746], [5.31, 7.775, 21.151], [2.081, 2.494, 23.221], [2.594, 4.993, 17.97], [5.581, 7.743, 23.226], [7.991, 2.693, 17.423], [3.832, 6.339, 22.74], [6.065, 2.772, 21.076], [9.083, 9.174, 24.751], [7.331, 8.861, 22.934], [2.081, 1.118, 24.693], [8.625, -0.3, 20.6], [7.418, 3.969, 18.911], [3.834, -0.172, 24.318], [0.917, 2.31, 17.124], [0.301, 3.517, 19.983], [2.082, 6.368, 24.696], [0.332, 8.861, 22.931], [0.335, 6.34, 22.74], [0.422, 1.509, 15.253], [0.332, 3.611, 22.928], [5.582, 2.494, 23.221], [7.333, -0.173, 24.319], [2.079, 3.926, 24.747], [7.33, 6.341, 22.74], [2.383, 7.54, 21.075], [3.831, 1.09, 22.737], [7.332, 5.078, 24.32], [0.334, 1.089, 22.735], [9.082, 2.494, 23.22], [9.494, 5.082, 20.469], [5.583, 3.922, 24.75], [5.787, -0.272, 20.564], [3.831, 5.078, 24.322], [7.333, 1.09, 22.736], [7.252, 1.147, 20.543], [0.333, 5.077, 24.319], [9.082, 6.364, 24.694], [0.444, 0.203, 20.667], [3.832, 3.612, 22.933], [0.28, 1.213, 18.964], [9.082, 7.744, 23.225], [9.838, 3.354, 17.928], [3.835, 8.864, 22.93], [9.082, 1.114, 24.689], [1.76, 3.946, 16.21], [2.083, 7.744, 23.224], [3.776, 9.0, 20.295], [0.333, -0.172, 24.317], [2.602, 1.152, 17.06], [5.932, 5.093, 18.018], [8.929, 2.592, 21.01], [5.581, 9.172, 24.755], [3.878, 7.136, 18.995], [9.083, 3.924, 24.748], [1.598, 2.5, 21.112], [4.106, 6.053, 20.588], [1.528, 5.338, 19.824], [0.272, 6.98, 20.342], [5.583, 1.112, 24.688], [7.333, 3.612, 22.931], [5.579, 6.363, 24.696], [1.458, 9.215, 17.208], [0.769, 5.654, 14.719], [8.44, 1.364, 15.898], [0.364, 8.933, 19.937], [8.939, 9.616, 17.618], [4.161, 4.506, 19.267], [4.228, 2.62, 15.208], [3.642, 9.66, 15.774], [4.455, 7.388, 16.02], [3.013, 10.084, 12.214], [-0.029, 7.676, 15.729], [5.513, 6.622, 14.073], [3.859, 6.718, 12.565], [3.791, 9.789, 18.449], [6.601, 6.337, 16.694], [1.307, 9.591, 14.039], [7.222, 5.175, 14.584], [3.818, 1.88, 19.822]]}, "run_times": ["melt and quench of 2 cells with the learned potential PET-MAD, 64 runs (162 atoms): 2,928 to 5,736 s each on 4 vCPUs (AMD EPYC, Intel Xeon).", "r²SCAN relaxation, 128 runs (162 atoms): 255 to 2,929 s each on 16 vCPUs (AMD EPYC, Intel Xeon).", "HSE06 single point, 4 runs (162 atoms): 498 to 577 s each on 16 vCPUs (AMD EPYC)."]}